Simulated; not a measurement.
{"formula": "SmZnSn", "space_group": "P6_3/mmc", "property": "Bader charges", "method": {"name": "r²SCAN, with Bader's analysis of the density", "program": "our DFT code", "known_error": "In our tests on ten compounds of lanthanides with 4f in the core, our DFT code's charge on the lanthanide was 0.03 to 0.08 e higher than VASP's, and no other element's differed by more."}, "notes": ["Sites are numbered by element in the order of the structure's list, and are given only where an element's atoms differ by 0.05 e or more.", "A Bader charge is not an oxidation state: in a salt it's usually smaller, and in an alloy it also counts how the atoms share the space.", "Our own script averages the atoms' charges, and gives any maximum of the density on a bond between two like atoms of a non-metal or metalloid to those atoms.", "Electrons between the atoms, as in an electride, count as an atom's unless the density has a maximum there.", "The values leave out spin–orbit coupling.", "The remaining notes are on the crystal's structure and ground state.", "Sm is calculated as trivalent, with its 4f electrons held in the core, so their moment and levels are left out. Its PAW file is pslibrary's, regenerated with an added f projector that was set by agreement with VASP.", "The ground state's values with spin–orbit coupling are our DFT code's without it, plus the changes that VASP finds in r²SCAN, since our DFT code can't add it with our PAW files that hold 4f electrons in the core."], "values": {"mean_charges_e": {"Sm": 1.46, "Zn": -0.38, "Sn": -1.08}, "charges_of_unlike_sites_e": {"Sm1": 1.5, "Sm2": 1.42}, "mean_basin_volumes_Å3": {"Sm": 20.5, "Zn": 18.9, "Sn": 32.5}}, "structure": {"cell": {"a": 4.498, "c": 16.429}, "sites": [["Sm", "2a", 0, 0, 0], ["Sm", "2b", 0, 0, 0.25], ["Zn", "4f", "1/3", "2/3", 0.159], ["Sn", "4f", "1/3", "2/3", 0.6157]], "relaxed_in": "r²SCAN", "starting_structure": "a calculated one from the Materials Project"}, "ground_state": {"method": "r²SCAN", "program": "our DFT code", "energy_above_hull_meV_per_atom": 0, "magnetic_order_without_4f_moments": "none"}, "run_times": {"this_property": ["Our DFT code, r²SCAN single point with Bader charges (12 atoms, 363 k-points): 36 s on 4 vCPUs (AMD EPYC)."]}}